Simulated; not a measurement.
{"formula": "Tl4MnBr6", "space_group": "P4/mnc", "property": "magnetic ground state among collinear orders", "method": {"name": "r²SCAN+U+rVV10 (U = 1.7 eV on Mn)", "program": "dft", "known_error": "On oxides and halides with a U in our tests, it told rightly whether a magnet has a net moment or is an antiferromagnet in 158 of 184, missed measured ordered moments by 0.3 μB on average, and gave an order to 10 of 11 that really have none. Its competing phases and elements may have used any of our builds. Put on one zero, their energies agreed within 0.13 meV per atom in nine of ten, but about one magnetic run in fifty ended in another state."}, "notes": ["The moments are spins alone, and a site's is that within a sphere whose radius is about 0.4 of its atom's shortest bond.", "The values with spin–orbit coupling rest on a further run, with no atom moved and the spins started along c. All the others leave it out.", "In our tests on five chlorides and bromides, the gap in r²SCAN with a U was up to 1.5 eV too narrow.", "With spin–orbit coupling a gap in r²SCAN+U+rVV10 is usually too narrow, so it needn't be nearer the real one than the gap without."], "caution": "Some of these results are doubtful; see the notes after them.", "structure": {"cell": {"a": 8.547, "c": 9.262}, "sites": [["Tl", "8g", 0.1458, 0.6458, 0.25], ["Mn", "2a", 0, 0, 0], ["Br", "4e", 0, 0, 0.2842], ["Br", "8h", 0.1377, 0.2951, 0]], "relaxed_in": "r²SCAN+U+rVV10 (U = 1.7 eV on Mn)", "starting_structure": "a calculated one from the Alexandria database"}, "values": {"magnetic_order": "antiferromagnetic", "kind_of_order_is_decided_in_this_method": true, "net_moment_μB_per_formula_unit": 0.0, "site_moments_μB": {"Mn": [4.53, -4.53]}, "with_spin_orbit": {"sizes_of_spin_moments_μB": {"Mn": 4.53}}, "without_it_on_the_same_k_points": {"sizes_of_spin_moments_μB": {"Mn": 4.54}}, "list_of_orders": [{"order": "the ground state's order (spins opposed in all of the Mn–Mn pairs at 7.61 Å)", "energy_meV_per_magnetic_atom": -0.7}, {"order": "spins opposed in half of the Mn–Mn pairs at 7.61 Å", "energy_meV_per_magnetic_atom": -0.5}, {"order": "parallel spins", "energy_meV_per_magnetic_atom": 0}]}, "ground_state": {"method": "r²SCAN+U+rVV10", "program": "dft", "energy_above_hull_meV_per_atom": 2}, "notes_on_the_results": {"notes": ["By their coarse meshes of k-points, the list's energies can be several meV off.", "Spins are opposed in all of the Mn–Mn pairs at 7.61 Å and in none at 8.55 Å. The spins form alternating (001) layers, 4.6 Å apart. With its spins parallel, the net moment is 5.00 μB per formula unit, which counts the spin outside the spheres too. The spins lie 7.6 Å or more apart and hardly couple, so they would be paramagnetic at all but the lowest temperatures.", "This is the lowest state found from three collinear starts. The list's distances and energies, per Mn, are from rougher runs with fewer k-points, on the structure relaxed from parallel spins. With the full k-points, and relaxed only where that promised a gain, this state lies 0.7 meV per Mn below parallel spins. Relaxing this order promised next to no gain, so its structure is the one to which the parallel start relaxed."]}}